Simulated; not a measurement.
{"property": "adsorption energy", "adsorbate": "H2O2", "adsorbate_name": "hydrogen peroxide", "adsorbate_formula": "H2O2", "surface": "bare α-Al₂O₃(0001)", "series": ["Adsorption of oxidants on bare α-Al₂O₃(0001), changing the oxidant", "Adsorption of H2O2 on bare oxides, changing the oxide", "Adsorption of H2O2 on α-Al₂O₃(0001), changing how the surface is ended"], "definition": "The energy of the slab with one adsorbate, less those of the relaxed clean slab and the free adsorbate, so that a negative one means binding. It has no zero-point, thermal or spin–orbit term.", "method": "Plane-wave PAW DFT, with a dipole correction and Gaussian smearing of 0.01 eV, extrapolated to none. r²SCAN+rVV10 relaxed the slabs at a cutoff of 570 eV with the Γ point. rev-vdW-DF2, RPBE-D3, HSE06-D3 and ωB97M-V are self-consistent single points on those structures, at 510 eV (570 for ωB97M-V). D3 is the dftd3 library's, with zero damping for RPBE and Becke–Johnson damping for HSE06. The free adsorbate is in a box, at Γ. The DFT code's cutoffs are the middle of a smooth edge, and its single points have its search for lower electronic states. The slab's runs have no spin, and that with the adsorbate was tested for a magnetic state.", "slab": "The slab was cut from the bulk crystal, with 4 Al–O₃–Al layers, of which the lowest is held. Its back is bare and relaxed. Its cell has 56 Al and 84 O, and one adsorbate on one side, which is 0.73 per nm².", "search": "The learned potential PET-MAD with D3 proposed poses from 80 starts and 48 further moves. DFT took a few steps in 10 trials, and went on to relax 4. The search was for the whole molecule, and didn't look for its reactions, whose products may lie much lower. Starts were put in contact, so a barrier may lie between the gas and a structure here.", "known_errors": "Against 25 measured energies of small molecules on bare MgO, TiO₂ and ZnO, r²SCAN+rVV10 passed our check. It missed them by 0.12 eV on average (20% of their mean), always binding too strongly, and changes between like cases by 0.08 eV (23%). The other methods' errors in the energies were 9% in rev-vdW-DF2, 17% in RPBE-D3, 24% in HSE06-D3 and 19% in ωB97M-V. In 76 adsorptions of molecules on silicon and, less often, its oxide and nitride, mostly weak ones, the mean differences from our values corrected to CCSD(T) were 8% (0.05 eV) for r²SCAN+rVV10, 10% for rev-vdW-DF2, 12% for ωB97M-V, 15% for RPBE-D3 and 17% for HSE06-D3. In 70 random cases, two searches that were at least as thorough as this one differed by over 0.05 eV in five (by up to 1.2 eV, or about 50%), and in a sixth only one of them found a minimum with the molecule whole. So a lower structure is missed in a few per cent or more. In 25 cases, 1.3 to 2 times the area moved the energy by 0.02 eV on average (1%), and 0.19 at most. In 27 cases on nine crystalline faces, a slab half as thick again moved it by 0.01 eV on average (1%) and 0.08 at most, but on rutile TiO₂(110) the thickness moved it by up to 0.3 eV (12%).", "adsorption_energy_eV": {"r²SCAN+rVV10": -1.6, "rev-vdW-DF2": -1.44, "RPBE-D3": -1.33, "HSE06-D3": -1.51, "ωB97M-V": -1.52}, "agreement": "The 5 functionals agree on the sign. They span 0.27 eV, or 17% of r²SCAN+rVV10's value.", "log10_of_the_desorption_rate_per_s": {"about": "Only an estimate, which takes the binding energy for the barrier. Its prefactor of 1e15 per second is assumed, and could be off by two or three powers of ten. Each 0.1 eV of error in the energy is about another, and r²SCAN+rVV10 mostly binds too strongly, so the true rate is probably higher, and may lie outside the range. A reaction may come first.", "150 °C": {"r²SCAN+rVV10": -4, "range_over_the_functionals": [-4, -1]}, "300 °C": {"r²SCAN+rVV10": 1, "range_over_the_functionals": [1, 3]}}, "in_r²SCAN+rVV10": {"geometry": {"about": "A bond here is a distance within 0.4 Å of the sum of two covalent radii, or 0.3 Å with H.", "binding": "1 of its O is bonded to 1 Al of the surface. It donates 1 hydrogen bond.", "bonds_to_the_surface": {"adsorbate O (which had bonds to 1 H and 1 O) to surface Al (which had bonds to 3 O)": {"ang": [1.93], "bond_index_ICOBI": [0.36]}}, "hydrogen_bonds_ang": [{"adsorbate O–H···O": 1.72}], "height_of_its_lowest_O_over_the_outermost_Al_and_O_ang": 2.2, "its_most_changed_bonds_free_and_adsorbed_ang": {"O–H": [[0.966, 1.004], [0.965, 0.976]], "O–O": [[1.451, 1.457]]}, "angles_free_and_adsorbed_deg": {"at its bonded O": [[100.2], [103.5]]}, "largest_move_in_the_slab_but_for_H_ang": {"Al": 0.26}, "shortest_distance_to_its_periodic_images_ang": 10.42}, "parts_of_the_energy_eV": {"straining_the_slab": 0.22, "straining_the_adsorbate": 0.07, "joining_the_two_in_those_shapes": -1.89}, "rVV10's_term_within_the_whole_eV": -0.16, "bader_charges_e": {"net_on_the_adsorbate's_atoms": -0.05, "at_its_closest_bonds_before_and_after": {"adsorbate O (which had bonds to 1 H and 1 O)": [-0.57, -0.76], "surface Al (which had bonds to 3 O)": [2.55, 2.58]}}, "dipole_of_the_free_adsorbate_debye": 1.75, "shift_of_the_vacuum_level_on_adsorption_eV": 0.07, "vibrations": {"about": "Harmonic and unscaled. The slab is fixed but for atoms bonded to the adsorbate (unless 6.5 or more times as heavy as their partner), so some modes are partly the slab's. The zero-point change is with all of it fixed. The adsorbed list has only modes with over 12% of their kinetic energy on the adsorbate. Modes against the surface are rough, and those under 100 cm⁻¹ aren't listed.", "free_per_cm": [3758, 3757, 1439, 1333, 942, 377], "adsorbed_per_cm": [3624, 3089, 1569, 1307, 920, 819, 701, 608, 591, 486, 313, 234, 121, 113], "change_of_zero_point_energy_on_adsorption_eV": 0.08}, "structure": {"about": "In Å, from the slab's nearest atom, with z along the outward normal.", "cell_ang": [[12.576, 0.0, 0.0], [-6.288, 10.891, 0.0], [0.0, 0.0, 24.0]], "adsorbate": ["O 1.28 0.47 2.27", "O -0.09 0.10 2.60", "H 1.75 -0.39 2.25", "H -0.43 -0.05 1.66"], "nearest_atoms_of_the_slab": ["O 0.00 0.00 0.00", "Al 1.31 1.05 0.43", "O 2.85 0.46 0.01", "O 1.90 -1.95 0.07", "O -2.56 -0.41 0.03", "O -1.63 2.00 0.03", "Al -1.40 0.53 -1.14", "Al 0.40 -1.54 -0.85", "O -0.72 -2.65 0.03", "O 1.02 2.68 0.03", "Al -2.31 -2.08 0.10", "Al 3.08 -1.02 -1.12", "O 4.48 -1.58 0.04", "Al 2.18 -3.62 0.12"]}}, "orbital_levels_from_the_vacuum_eV": {"about": "A thin slab's edges differ from a thick crystal's, and may be those of either face. An empty level within 1.2 eV of the vacuum is left out.", "r²SCAN+rVV10": {"clean_slab_over_the_whole_zone": {"highest_filled": -6.63, "lowest_empty": -1.29}, "free_adsorbate": {"highest_filled": -6.84}, "with_the_adsorbate_on_the_mesh": {"highest_filled": -6.71, "lowest_empty": -2.16, "shares_of_those_on_the_adsorbate": [0.0, 0.93]}}, "HSE06": {"clean_slab_over_the_whole_zone": {"highest_filled": -7.37}, "free_adsorbate": {"highest_filled": -7.98}, "with_the_adsorbate_on_the_mesh": {"highest_filled": -7.44, "lowest_empty": -1.41, "shares_of_those_on_the_adsorbate": [0.0, 0.87]}}}, "runs_below": "They are those on the slab with its adsorbate, and any that ran out of memory. The references' had like inputs, and are left out with their warnings. The first steps were stopped after six on purpose, which the DFT code can call a failure.", "run_times": ["search for poses with the learned potential PET-MAD-S 1.6.0 and D3 (144 atoms): 1,540 s on 16 vCPUs (AMD EPYC).", "r²SCAN+rVV10 first steps from several poses in the DFT code, 3 runs (144 atoms): 142 to 303 s each on 8 vCPUs (AMD EPYC).", "r²SCAN+rVV10 relaxation, 4 runs (144 atoms): 48 to 281 s each on 8 vCPUs (AMD EPYC, Intel Xeon).", "r²SCAN+rVV10 forces at displaced structures, for vibrations, in the DFT code (144 atoms): 948 s on 8 vCPUs (AMD EPYC).", "r²SCAN+rVV10 single point (144 atoms): 236 s on 8 vCPUs (AMD EPYC).", "rev-vdW-DF2 and RPBE single points (144 atoms): 51 s on 8 vCPUs (AMD EPYC).", "HSE06 single point (144 atoms): 14 s on one H200.", "ωB97M-V single point (144 atoms): 18 s on one H200."]}